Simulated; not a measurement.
{"formula": "Pt2HfSn", "space_group": "Cmcm", "property": "relaxed structure and formation energy", "method": {"name": "r²SCAN", "program": "our DFT code", "known_error": "On alloys and other crystals with few anions or none in our tests, it missed measured formation enthalpies by 0.05 eV per atom and volumes by 1.5% on average. Its competing phases and elements may have used any of our builds. Put on one zero, their energies agreed within 0.13 meV per atom in nine of ten, but about one magnetic run in fifty ended in another state."}, "notes": ["A learned potential took the relaxation's first steps, and DFT finished it. No distortion of lower symmetry was looked for, except any that an order of spins or orbitals brings, so the crystal may be unstable against one.", "The values with spin–orbit coupling rest on a further run, with no atom moved. All the others leave it out. In our tests on six compounds, our DFT code and VASP differed by 0.01 eV per atom on average in the coupling's effect on the formation energy.", "The hull is built from a list of measured and predicted phases of these elements, in the same method. Most of those were relaxed by a learned potential and then loosely by DFT, which in a few left the potential's cell as it was.", "In our tests the cohesive energies of 22 transition metals missed by 0.4 eV per atom on average, and a compound carries its elements' errors in proportion.", "The states at the Fermi level are averaged over about 0.1 eV.", "The formation energy is relative to fcc Pt, hcp Hf and grey Sn.", "Our list of phases has no other structure of this formula, so none was compared.", "r²SCAN puts grey tin, the reference for Sn, about 0.1 eV per atom too far below white tin, the metal (against the real difference in Mehl et al., arXiv:2010.07168). So a metal's formation energy can be about 0.1 eV too high for each Sn atom, as our fit to measured intermetallics also finds, with a wide scatter. That changes its energy above the hull only where elemental Sn is a competing phase."], "values": {"formation_energy_eV_per_atom": -0.908, "energy_above_hull_meV_per_atom": 119, "cohesive_energy_eV_per_atom": 6.15, "band_gap_eV": 0.0, "states_at_fermi_level_per_eV_per_atom": 0.41, "unenhanced_sommerfeld_coefficient_mJ_per_K2_per_mol_of_atoms": 0.96, "density_g_per_cm3": 15.15, "volume_Å3_per_atom": 18.84, "magnetic_order": "none", "formation_energy_with_spin_orbit_eV_per_atom": -0.882, "band_gap_with_spin_orbit_eV": 0.0, "states_at_fermi_level_with_spin_orbit_per_eV_per_atom": 0.41, "dimensions_of_bonding": 3, "is_polar": false, "nearest_neighbours_Å": {"Pt–Sn": 2.79, "Pt–Hf": 2.81}, "neighbours": {"Pt": "3 Sn (1 at 2.79 and 2 at 2.82 Å), 4 Hf (2 at 2.81 and 2 at 2.84 Å) and 2 Pt at 2.84 and 2.90 Å", "Hf": "8 Pt (4 at 2.81 and 4 at 2.84 Å), 4 Hf (2 at 3.37 and 2 at 3.54 Å) and 3 Sn (2 at 3.42 and 1 at 3.46 Å)", "Sn": "6 Pt (2 at 2.79 and 4 at 2.82 Å), 2 Sn at 3.37 Å and 3 Hf (2 at 3.42 and 1 at 3.46 Å)"}, "lowest_mixture_of_other_formulas": [{"formula": "HfPtSn", "space_group": "F-43m", "share_of_atoms": 0.5, "formation_energy_eV_per_atom": -1.085, "structure_is_from": "OQMD"}, {"formula": "HfPt3", "space_group": "P6_3/mmc", "share_of_atoms": 0.333, "formation_energy_eV_per_atom": -1.15, "structure_is_from": "the Materials Project"}, {"formula": "PtSn", "space_group": "P6_3/mmc", "share_of_atoms": 0.167, "formation_energy_eV_per_atom": -0.607, "structure_is_from": "the Materials Project"}], "energy_above_that_mixture_meV_per_atom": 119}, "structure": {"cell": {"a": 3.37, "b": 12.854, "c": 6.958}, "sites": [["Pt", "8f", 0, 0.1082, 0.0416], ["Hf", "4c", 0, 0.4743, 0.25], ["Sn", "4c", 0, 0.7432, 0.25]], "relaxed_in": "r²SCAN", "before_relaxation": {"source": "a calculated one from the Alexandria database", "space_group": "Cmcm", "cell": {"a": 3.349, "b": 13.056, "c": 7.01}, "sites": [["Pt", "8f", 0, 0.1073, 0.0409], ["Hf", "4c", 0, 0.4739, 0.25], ["Sn", "4c", 0, 0.7445, 0.25]]}}, "notes_on_the_results": {"notes": ["No lower state came from starting with parallel or opposed spins."]}, "run_times": {"relaxation_and_ground_state": ["The learned potential PET-MAD, first guess at the structure, which DFT may not use (8 atoms): 13 s on 4 vCPUs (Intel Xeon).", "Our DFT code, r²SCAN single point, 8 runs (8 atoms): from 14 s (288 k-points, light settings) to 49 s (270 k-points, spin-polarised, light settings) on 4 vCPUs (Intel Xeon), summing to 3.8 min.", "Our DFT code, r²SCAN single point, 4 runs (16 atoms, 144 k-points, spin-polarised, light settings): 20 to 31 s each on 16 vCPUs (Intel Xeon), summing to 1.7 min.", "Our DFT code, r²SCAN relaxation, 2 runs (8 atoms): 14 s (270 k-points, 6 steps) and 23 s (600 k-points, 5 steps) on 16 vCPUs (Intel Xeon).", "Our DFT code, r²SCAN single point with band energies (8 atoms, 270 k-points, bands at 261 k-points): 8 s on 16 vCPUs (AMD EPYC).", "Our DFT code, r²SCAN single point with density of states (8 atoms, 144 k-points, 1,152-point k-mesh for the density of states): 8 s on 16 vCPUs (Intel Xeon).", "Our DFT code, r²SCAN+SOC single point with density of states (8 atoms, 144 k-points, 1,152-point k-mesh for the density of states): 35 s on 16 vCPUs (Intel Xeon).", "Together these used 66 vCPU-minutes."]}}